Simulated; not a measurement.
{"formula": "K2MgHgF6", "space_group": "Fm-3m", "property": "effective masses", "method": {"name": "r²SCAN without spin–orbit coupling or phonons, as the bare bands' conductivity masses, averaged over each edge's carriers at 300 K", "program": "Our DFT code and BoltzTraP2 26.3.1", "known_error": "We have no test on bands as narrow as its holes', whose masses depend strongly on the functional, and whose real carriers often hop as small polarons, while in our tests the electrons' masses of 12 semiconductors were 8% off HSE06's."}, "notes": ["The distance to the next band is the least at one k-point, among the states within 0.1 eV of the edge.", "Spin–orbit coupling on its heavy atoms can change the masses markedly.", "Coordinates of k are in the reciprocal axes of the conventional cell.", "The remaining notes are on the crystal's structure and ground state.", "The gap of a halide in r²SCAN is typically 25 to 35% too narrow, by our tests.", "With spin–orbit coupling a gap in r²SCAN is usually too narrow, so it needn't be nearer the real one than the gap without."], "caution": "Some of these results are doubtful; see the notes after them.", "values": {"electron_mass_mₑ": 0.65, "electron_density_of_states_mass_mₑ": 0.64, "effective_density_of_conduction_states_at_300_K_per_cm3": 1.3e+19, "conduction_bottom_at": "Γ", "distance_to_the_next_conduction_band_eV": 4.95, "hole_mass_mₑ": 5.9, "hole_density_of_states_mass_mₑ": 21, "effective_density_of_valence_states_at_300_K_per_cm3": 2.3e+21, "valence_top_at": "Γ", "distance_to_the_next_valence_band_eV": 0.0}, "structure": {"cell": {"a": 8.477}, "sites": [["K", "8c", 0.25, 0.25, 0.25], ["Mg", "4a", 0, 0, 0], ["Hg", "4b", 0.5, 0.5, 0.5], ["F", "24e", 0.2323, 0, 0]], "relaxed_in": "r²SCAN", "starting_structure": "a calculated one from the Alexandria database"}, "ground_state": {"method": "r²SCAN", "program": "our DFT code", "energy_above_hull_meV_per_atom": 29, "magnetic_order": "none"}, "repeats": [{"of": "a calculation of effective masses", "report": ["Carrier masses, on the structure that our DFT code relaxed, by BoltzTraP2 on VASP's bands in r²SCAN without spin–orbit coupling, whose gap is 3.77 eV. They are averaged over the carriers in all of a band edge's valleys at 300 K, with one relaxation time.", "Electrons, whose edge lies at Γ: 0.65 mₑ in all directions. Their density-of-states mass, with all bands and valleys, is 0.64 mₑ. At the edge's own wavevector, the next band lies 5.40 eV higher. Among the states within 0.1 eV of the edge, that vertical distance falls to about 4.97 eV.", "Holes, whose edge lies at Γ: 5.85 mₑ in all directions. Their density-of-states mass, with all bands and valleys, is 20.2 mₑ. Two bands meet at the edge, to within 5 meV.", "Each run chooses its own uniform k-mesh, which here has 343 points, so part of any difference from another run may be the mesh's."], "run_times": {"this_calculation": ["BoltzTraP2, band interpolation and Boltzmann transport (10 atoms, 3 bands, 208 irreducible k-points): 8 s on 4 vCPUs (AMD EPYC)."]}}], "notes_on_the_results": {"notes": ["Two bands meet at the valence top, to within 5 meV.", "With spin–orbit coupling the valence top is at a point near k = (0.83, 0, 0), so the holes' masses may differ from these."]}, "run_times": {"this_property": ["Our DFT code, r²SCAN single point with band energies, 4 runs (10 atoms, 4×4×4 k-mesh): from 5 s (bands at 1 k-point) to 23 s (bands at 100 k-points) on 4 vCPUs (Intel Xeon), summing to 54 s.", "Our DFT code, r²SCAN single point with band energies, 2 runs (10 atoms, 4×4×4 k-mesh, bands at 320 k-points): 8 to 16 s each on 16 vCPUs (Intel Xeon).", "BoltzTraP2, band interpolation and Boltzmann transport (10 atoms, 3 bands, 203 irreducible k-points): 4 s on 4 vCPUs (AMD EPYC).", "Together these used 10 vCPU-minutes."]}}